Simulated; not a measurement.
{"formula": "Cs2AgGaF6", "space_group": "Fm-3m", "property": "relaxed structure and formation energy", "method": {"name": "r²SCAN", "program": "dft", "known_error": "On oxides and halides in our tests, it missed measured formation enthalpies by 0.07 eV per atom and volumes by 1% on average. Its competing phases and elements may have used any of our builds. Put on one zero, their energies agreed within 0.13 meV per atom in nine of ten, but about one magnetic run in fifty ended in another state."}, "notes": ["A learned potential took the relaxation's first steps, and DFT finished it. No distortion of lower symmetry was looked for, except any that an order of spins or orbitals brings, so the crystal may be unstable against one.", "The hull is built from a list of measured and predicted phases of these elements, in the same method. Most of those were relaxed by a learned potential and then loosely by DFT, which in a few left the potential's cell as it was.", "In our tests the cohesive energies of 22 transition metals missed by 0.4 eV per atom on average, and a compound carries its elements' errors in proportion.", "The formation energy is relative to bcc Cs, fcc Ag, α-Ga and F₂ molecules.", "Our list of phases has no other structure of this formula, so none was compared.", "The relaxed crystal is itself among the listed phases, one from the Materials Project.", "r²SCAN puts Cu's and Ag's filled d levels too high, so such a compound's gap is typically 1 to 2 eV too narrow, and can close."], "structure": {"cell": {"a": 8.794}, "sites": [["Cs", "8c", 0.25, 0.25, 0.25], ["Ag", "4a", 0, 0, 0], ["Ga", "4b", 0.5, 0.5, 0.5], ["F", "24e", 0.2828, 0, 0]], "relaxed_in": "r²SCAN", "before_relaxation": {"source": "a calculated one from the Materials Project", "space_group": "Fm-3m", "cell": {"a": 8.964}, "sites": [["Cs", "8c", 0.25, 0.25, 0.25], ["Ag", "4a", 0, 0, 0], ["Ga", "4b", 0.5, 0.5, 0.5], ["F", "24e", 0.283, 0, 0]]}}, "values": {"formation_energy_eV_per_atom": -2.699, "energy_above_hull_meV_per_atom": 0, "cohesive_energy_eV_per_atom": 3.93, "band_gap_eV": 3.42, "gap_is_direct": true, "least_direct_gap_eV": 3.42, "density_g_per_cm3": 5.44, "volume_Å3_per_atom": 17.0, "magnetic_order": "none", "dimensions_of_bonding": 3, "is_polar": false, "nearest_neighbours_Å": {"Ga–F": 1.91, "Ag–F": 2.49, "Cs–F": 3.12}, "neighbours": {"Cs": "12 F at 3.12 Å [CsF₁₂ cuboctahedron]", "Ag": "6 F at 2.49 Å [AgF₆ octahedron]", "Ga": "6 F at 1.91 Å [GaF₆ octahedron]", "F": "1 Ga at 1.91 Å, 1 Ag at 2.49 Å (Ga–F–Ag 180°) and 4 Cs at 3.12 Å"}, "shortest_distances_of_other_pairs_Å": {"Cs–Ag": 3.81, "Cs–Ga": 3.81}, "lowest_mixture_of_other_formulas": [{"formula": "Cs2GaF5", "space_group": "P4/mmm", "share_of_atoms": 0.8, "formation_energy_eV_per_atom": -3.054, "structure_is_from": "OQMD"}, {"formula": "AgF", "space_group": "P6_3/mmc", "share_of_atoms": 0.2, "formation_energy_eV_per_atom": -1.159, "structure_is_from": "our own calculations"}], "energy_above_that_mixture_meV_per_atom": -24}, "notes_on_the_results": {"notes": ["Through its 6 F, Ag shares corners with 6 Ga. Through its 6 F, Ga shares corners with 6 Ag. That count leaves out Cs.", "The AgF in the mixture lies 20 meV per atom below a measured form, which is in space group Fm-3m (COD 9008598).", "No moments survive from a start with parallel spins.", "The band gap is direct, at Γ. The valence bands are as high at X, to within 0.01 eV."]}, "run_times": {"relaxation_and_ground_state": ["The learned potential PET-MAD, first guess at the structure, which DFT may not use (10 atoms): 13 s on 4 vCPUs (Intel Xeon).", "r²SCAN single point, 2 runs (10 atoms): 7 s (6×6×6 k-mesh) and 11 s (4×4×4 k-mesh, spin-polarised) on 4 vCPUs (Intel Xeon).", "r²SCAN relaxation (10 atoms, 4×4×4 k-mesh, 4 steps): 9 s on 4 vCPUs (Intel Xeon).", "r²SCAN single point with band energies, 2 runs (10 atoms, 4×4×4 k-mesh): 7 s (bands at 11 k-points) and 9 s (bands at 32 k-points) on 4 vCPUs (Intel Xeon).", "Together these used 3.7 vCPU-minutes."]}}